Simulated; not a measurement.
{"material": "amorphous Si₅₆Al₂₂Zr₂₂ oxynitride with 22% N", "nominal_atomic_percent": {"Al": 8.14, "N": 13.86, "O": 49.14, "Si": 20.72, "Zr": 8.14}, "how_its_cells_were_made": "The learned potential PET-MAD-S 1.6 cooled 6 melts of about 100 atoms (starting temperature 3900 to 4300 K) at 86 to 95 K/ps, with its pressure corrected to DFT's, to 45% of their starting temperature, and then to 300 K in a few ps. VASP, in r²SCAN+rVV10 without spin, then relaxed each glass's atoms and volume at 0 K. Springs kept the hot anions from pairing. So fast a quench leaves more disorder than a real glass has, and the composition may really crystallise or unmix.", "cell": "Number 5 of 6. One cell's values scatter about the glass's.", "atoms_in_the_cell": {"Al": 8, "N": 14, "O": 49, "Si": 21, "Zr": 8}, "structure": {"method": "A learned potential's quench, last relaxed in r²SCAN+rVV10 by our DFT code.", "cubic_cell_side_angstrom": 10.612, "positions_angstrom": {"Al": [[5.12, 7.97, 0.66], [7.19, 9.66, 9.71], [3.47, 7.48, 5.07], [4.55, 4.99, 5.64], [6.15, 4.91, 0.91], [0.73, 3.56, 9.2], [6.66, 1.37, 3.41], [6.83, 7.05, 9.22]], "N": [[2.95, 5.13, 1.67], [2.31, 1.91, 3.74], [10.37, 3.99, 0.12], [7.59, 2.98, 3.45], [7.22, 7.26, 7.31], [5.14, 3.4, 0.29], [3.79, 3.25, 5.78], [8.36, 8.07, 2.22], [7.82, 4.13, 0.73], [0.98, 3.88, 5.46], [4.83, 6.74, 6.11], [4.49, 3.2, 3.04], [5.09, 1.0, 4.39], [5.8, 5.34, 2.64]], "O": [[3.6, 5.57, 4.25], [5.86, 9.0, 1.85], [0.41, 4.0, 2.82], [6.18, 1.53, 1.65], [2.12, 9.96, 2.39], [6.49, 9.62, 5.79], [9.16, 1.66, 0.69], [9.69, 6.36, 0.42], [4.38, 4.75, 8.7], [0.01, 10.07, 0.04], [3.1, 7.17, 8.77], [1.87, 2.99, 7.82], [8.98, 3.56, 6.24], [3.54, 7.95, 1.35], [2.23, 9.66, 8.5], [6.44, 4.95, 5.26], [6.25, 3.0, 8.6], [2.1, 7.76, 3.81], [0.99, 7.66, 1.43], [8.6, 2.15, 8.6], [8.37, 5.35, 3.28], [10.49, 4.67, 7.99], [4.14, 9.04, 4.68], [7.06, 1.82, 6.41], [10.1, 7.09, 3.76], [3.51, 1.32, 1.33], [8.38, 8.12, 9.51], [0.52, 7.65, 8.48], [4.04, 1.94, 8.75], [5.91, 6.38, 0.01], [1.4, 0.86, 6.21], [2.6, 5.29, 7.02], [9.23, 8.6, 6.52], [10.36, 1.89, 4.15], [6.3, 0.63, 9.72], [7.62, 10.54, 3.25], [0.82, 1.7, 9.52], [4.3, 0.13, 6.8], [0.04, 9.91, 4.6], [9.48, 0.95, 6.42], [7.45, 10.03, 7.97], [1.92, 4.95, 9.65], [8.01, 9.92, 0.64], [2.09, 7.93, 6.39], [0.88, 1.48, 1.55], [7.44, 7.29, 4.69], [9.99, 6.11, 6.1], [8.18, 5.58, 9.14], [5.82, 8.54, 9.68]], "Si": [[8.54, 2.16, 6.97], [2.27, 8.34, 2.24], [7.62, 8.93, 6.77], [7.36, 9.45, 2.11], [8.51, 6.98, 3.47], [2.33, 3.76, 6.47], [0.98, 2.99, 3.99], [4.98, 10.19, 5.32], [4.8, 3.3, 9.27], [2.99, 5.57, 8.61], [6.46, 6.64, 5.85], [4.12, 4.91, 2.82], [9.02, 4.98, 10.47], [6.95, 4.54, 3.65], [4.77, 2.33, 1.57], [0.02, 0.73, 5.33], [2.01, 8.14, 8.04], [3.93, 2.26, 4.35], [2.24, 0.95, 2.28], [0.05, 1.04, 0.21], [10.27, 4.52, 6.37]], "Zr": [[9.22, 3.17, 2.17], [2.4, 0.91, 7.9], [7.37, 2.24, 10.3], [1.17, 5.45, 1.11], [9.41, 6.82, 7.96], [5.9, 1.02, 7.75], [9.65, 8.39, 0.62], [0.33, 8.07, 5.16]]}}, "density": {"method": "The volume that VASP's r²SCAN+rVV10 gave after the learned potential's quench.", "known_error": "It was 4% from the measured density (root mean square) in 45 oxide glasses and dense films.", "g_per_cm3": 3.5}, "thermal_conductivity": {"method": "Calculated by the harmonic theory of Allen and Feldman, in r²SCAN+rVV10 without spin, by our plane-wave PAW DFT code. That relaxed the cell's atoms again at its volume, to 0.003 eV/Å, and found its force constants by perturbation theory, at 500 eV and Γ. They were interpolated to 4×4×4 wavevectors, with the long-ranged forces of the Born charges. A mode's diffusivity sums its couplings to the others by the heat flux, and we gave that sum's delta function a Gaussian's standard deviation of 1.5 meV, which is four spacings of the lower half of the modes. The modes have Bose–Einstein statistics, and the structure is frozen at every temperature. Anharmonicity, the long free paths of sound waves, any electrons' heat and a film's interfaces are left out.", "known_error": "It usually reads low, and it failed its check on films. For about 55 bulk oxide glasses at room temperature, it gave a median 0.8 of the measured value, and 0.65 to 1.1 for eight in ten. About a quarter of those were measured as diffusivities, which we multiplied by our own heat capacities. For 19 oxide and nitride films the median was 0.8 too, but that range was 0.5 to 1.6, and it predicted the changes between one laboratory's films no better than assuming none. In–Zn and In–Ga–Zn oxides read 0.45 to 0.75, and no oxide of Hf or Zr could be checked. Other temperatures are nearly unchecked, and the cold values can be much lower still, as Si₃N₄'s was at 100 K.", "at_300_k_w_per_m_k": 0.896, "along_x_y_and_z_at_300_k_w_per_m_k": [0.906, 0.937, 0.844], "by_temperature_w_per_m_k": {"100 K": 0.392, "150 K": 0.575, "200 K": 0.713, "250 K": 0.817, "300 K": 0.896, "400 K": 1.0, "500 K": 1.07, "600 K": 1.11}}, "dielectric_response": {"method": "Perturbation theory in r²SCAN+rVV10 by our DFT code, on a shifted 2×2×2 mesh, with the ions' part from the harmonic modes at Γ. One soft mode can dominate that part in a cell.", "known_error": "These weren't themselves checked against measurements. In 356 oxide cells both constants were a median 2% above those of a method in VASP, whose static constant erred by about 25% against measured oxides. That one was 1.6 to 1.8 times too high for five of nine films with much La or Zr, and only 0.4 to 0.6 of the four highest measured constants, those of Nb₂O₅, SrTa₂O₆, LaLuO₃ and a bismuth borate.", "electronic_dielectric_constant": 3.39, "static_dielectric_constant": 9.88, "mean_born_charges_e": {"Al": 2.83, "N": -2.34, "O": -1.98, "Si": 3.37, "Zr": 4.56}}, "run_times": ["r²SCAN+rVV10 relaxation, perturbation theory with a field and Allen–Feldman sums in our DFT code (100 atoms): 367 s on 16 vCPUs (AMD EPYC)."]}